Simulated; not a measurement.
{"material": "amorphous Al₂O₃", "defect": "Hf in place of Al", "method": "These results are calculated by density functional theory, in the hybrid HSE06 unless a key names another functional. The film is modelled by 6 periodic cells, with no surface, which were chosen from 8 for a low energy and a wide gap. First the learned potential PET-MAD-S 1.6 quenched them from the melt at about 60 K/ps, with springs to keep hot anions from pairing. r²SCAN then aged each by keeping whichever of over 100 local disturbances lowered it, and r²SCAN+rVV10 relaxed it to zero stress. Plain r²SCAN then relaxed its atoms once more. Each site is a random Al atom of a cell. The film only relaxes about the defect, and isn't melted or annealed with it, so an impurity that was there during growth may be bonded otherwise. Our plane-wave PAW DFT code relaxed each charge at fixed volume and spin, first in r²SCAN (500 eV) from distorted starts and from the neighbouring charges' structures, and then in HSE06 (450 eV) from the best of those, at the k-point (¼, ¼, ¼), with Γ too for the band edges. Spin–orbit coupling and zero-point motion are left out. Charged cells have Kumagai and Oba's correction, and vertical levels that of Gake et al., both in our own code, with the film's dielectric constants from perturbation theory in r²SCAN, at Γ in one to three of its cells.", "known_error": "In our tests, mostly on vacancies, H and main-group guests in oxides and nitrides, a site's thermodynamic level in HSE06 moved by 0.05 eV in VASP at the same structures (root mean square), by 0.2 in a cell four times as large, and by 0.2 with 60% more starts, which moved a mean of six sites by 0.1. Most hardly moved, and a few by 1 eV or more. Those starts moved HSE06's vertical levels by 0.4 eV, and formation energies in both HSE06 and r²SCAN by 0.2, apart from two sites in Si₃N₄. Where we compared them, HSE06's gaps of such cells lay from about 1.5 eV under measured ones (SiO₂ and AlN) to about 1 over (Nb₂O₅), so whether a level near an edge is in a real film's gap isn't settled.", "check_against_measurements": "In HSE06, eleven vertical levels in amorphous oxides were 0.9 eV from measured absorption, photoemission and detrapping energies (root mean square), which misses our bar of 0.6, though an absorption also has the attraction that these leave out. The error in a change was 1.2 eV, against 2.1 for predicting none. HSE06's thermodynamic levels in two silicate glasses failed against redox potentials in melts: under 80% of pairs were in order, and changes were worse than predicting none. A melt compensates each charge and these cells don't, and the errors follow the defect's charge, by about 1 eV for each unit.", "definitions": "A level is the Fermi level at which two relaxed charges are equal in energy, whatever barrier lies between them. A vertical level keeps the atoms of its first charge, and has no attraction between electron and hole. Each method's edges are its own highest filled and lowest empty levels of the same cell with nothing added. They can be tail states, and they and the film's own traps can lie on the miscoordinated atoms that a fast quench leaves. U is the level at which a charge gains an electron less that at which it loses one. It is given only at sites where every carrier is on or beside the defect, and the spin on the Hf changes in both steps with no bond between anions made or broken, so its mean needn't be the difference of the mean levels. A carrier counts as spread if under about half of it lies in a sphere of 15 atoms' volume. So small a cell can't hold a shallow, hydrogen-like state. A state with no unpaired electron is spin-restricted. Each method has its own state of each charge, which is the lowest that it found, except that one with a spread carrier has to be 0.7 eV lower to count, and one with a carrier trapped elsewhere 0.5 eV. Charges that weren't tried can be lower, as the film itself can trap further carriers. A bond is any contact within 0.45 Å of the covalent radii's sum that no third atom bridges at over 80°. Formation energies have the Fermi level at the method's own valence edge, and exchange atoms with hcp Hf and fcc Al. They leave out what the glass itself gained, where undoing the defect shows a gain. If the Hf held all the change, its formal valence would be the charge plus 3. An atom's spin or share is that in its Voronoi cell.", "charges_tried": ["+1", "0", "−1"], "site": "5 of 6", "place_angstrom": [2.93, 1.21, 8.31], "bonds_of_the_Al_that_was_there_in_r2scan": "O at 1.80, O at 1.84, O at 1.86, O at 1.89, O at 1.98 Å", "the_host_cells_atoms_by_number_of_bonds_in_r2scan": {"Al": {"4": 24, "5": 18, "6": 2}, "O": {"2": 4, "3": 58, "4": 4}}, "structure_before_relaxing_made_from_the_r2scan_host": {"lattice_angstrom": [[10.76, 0.053, -0.124], [0.053, 10.451, 0.085], [-0.123, 0.085, 10.452]], "positions_angstrom": {"Al1": [5.57, 2.21, 2.63], "Al2": [6.56, 7.58, 10.44], "Al3": [8.26, 2.24, 7.97], "Al4": [1.29, 0.27, 4.81], "Al5": [3.82, 8.8, 1.04], "Al6": [1.55, 2.89, 6.32], "Al7": [9.18, 9.46, 0.87], "Al8": [4.74, 8.93, 8.48], "Al9": [1.46, 7.59, 5.53], "Al10": [5.71, 5.03, 8.74], "Al11": [4.79, 2.95, 6.31], "Al12": [0.52, 2.79, 3.82], "Al13": [7.01, 4.79, 1.19], "Al14": [9.42, 7.19, 7.05], "Al15": [5.37, 8.27, 4.06], "Al16": [2.75, 3.85, 2.06], "Al17": [10.48, 10.25, 8.64], "Al18": [10.44, 5.08, 5.86], "Al19": [2.83, 6.94, 2.74], "Al20": [4.54, 10.47, 5.92], "Al21": [7.46, 10.22, 8.78], "Al22": [10.41, 4.63, 1.31], "Al23": [8.62, 9.51, 6.16], "Al24": [3.4, 6.16, 10.21], "Al25": [3.14, 4.82, 4.74], "Al26": [3.12, 3.59, 9.37], "Al27": [5.78, 2.25, 10.0], "Al28": [8.92, 5.18, 9.27], "Al29": [6.13, 7.31, 6.44], "Al30": [8.54, 0.95, 3.16], "Al31": [6.01, 5.14, 3.85], "Al32": [3.06, 6.56, 7.48], "Al33": [6.32, 10.14, 1.97], "Al34": [1.05, 0.19, 1.58], "Al35": [1.97, 8.87, 8.66], "Al36": [7.49, 4.44, 6.65], "Al37": [0.41, 7.01, 9.93], "Al38": [7.26, 1.35, 5.45], "Al39": [3.32, 0.72, 3.01], "Al40": [8.61, 3.69, 3.66], "Al41": [7.81, 7.52, 2.64], "Al42": [0.09, 2.44, 9.64], "Al43": [0.0, 8.19, 3.4], "O44": [5.49, 1.46, 5.67], "O45": [1.37, 1.04, 3.14], "O46": [6.76, 8.82, 3.2], "O47": [6.01, 1.39, 1.1], "O48": [0.59, 1.65, 5.54], "O49": [2.71, 6.13, 5.79], "O50": [1.42, 7.17, 3.69], "O51": [3.29, 5.27, 3.04], "O52": [8.05, 2.66, 6.27], "O53": [7.42, 4.56, 4.71], "O54": [8.45, 0.11, 4.7], "O55": [7.04, 1.45, 9.08], "O56": [8.14, 3.91, 8.41], "O57": [0.55, 8.76, 9.71], "O58": [2.18, 8.19, 7.05], "O59": [5.66, 6.67, 4.78], "O60": [8.12, 8.06, 0.96], "O61": [2.06, 6.72, 9.09], "O62": [5.58, 8.93, 0.88], "O63": [3.78, 5.03, 8.49], "O64": [10.69, 9.37, 1.88], "O65": [9.83, 6.63, 8.74], "O66": [9.94, 9.14, 7.24], "O67": [5.09, 0.41, 3.1], "O68": [5.96, 3.98, 10.24], "O69": [1.73, 2.61, 9.02], "O70": [7.2, 2.04, 3.66], "O71": [0.63, 9.15, 4.82], "O72": [3.06, 0.19, 4.79], "O73": [4.6, 7.49, 7.51], "O74": [3.69, 2.42, 2.53], "O75": [8.96, 9.92, 9.63], "O76": [0.31, 1.04, 0.32], "O77": [3.44, 9.02, 9.66], "O78": [9.87, 1.58, 8.32], "O79": [6.56, 5.89, 7.41], "O80": [1.49, 0.12, 8.21], "O81": [6.68, 6.2, 2.35], "O82": [2.82, 10.17, 1.64], "O83": [3.09, 4.43, 0.42], "O84": [3.17, 2.38, 6.88], "O85": [5.46, 9.03, 5.64], "O86": [3.96, 8.22, 3.06], "O87": [7.87, 7.94, 6.38], "O88": [8.11, 0.08, 1.75], "O89": [8.69, 4.37, 1.95], "O90": [10.12, 4.03, 10.1], "O91": [0.2, 6.18, 1.0], "O92": [7.58, 5.92, 10.23], "O93": [5.14, 6.53, 10.01], "O94": [4.21, 10.43, 7.67], "O95": [2.98, 7.2, 1.03], "O96": [8.94, 5.47, 6.64], "O97": [10.19, 4.22, 4.36], "O98": [4.72, 4.14, 5.0], "O99": [0.75, 4.2, 7.04], "O100": [7.59, 0.22, 7.0], "O101": [0.03, 6.78, 6.06], "O102": [9.26, 7.51, 3.5], "O103": [5.93, 3.94, 2.46], "O104": [5.82, 3.59, 7.51], "O105": [4.11, 2.1, 9.4], "O106": [0.99, 3.67, 2.22], "O107": [6.44, 8.82, 8.99], "O108": [2.01, 3.51, 4.68], "O109": [9.7, 2.19, 3.15], "Hf110": [2.93, 1.21, 8.31]}}, "gap_in_hse06_ev": 5.31, "gap_in_r2scan_ev": 4.22, "levels": [{"charges": "+1/0", "above_valence_edge_in_hse06_ev": 4.91, "below_conduction_edge_in_hse06_ev": 0.41, "above_valence_edge_in_r2scan_ev": 3.96}, {"charges": "0/−1", "above_valence_edge_in_hse06_ev": 4.06, "below_conduction_edge_in_hse06_ev": 1.25, "above_valence_edge_in_r2scan_ev": 3.26}, {"charges": "+1/−1", "above_valence_edge_in_hse06_ev": 4.48, "below_conduction_edge_in_hse06_ev": 0.83, "above_valence_edge_in_r2scan_ev": 3.61}], "vertical_levels": [{"from_charge": "0", "to_charge": "+1", "above_valence_edge_in_hse06_ev": 2.55, "below_conduction_edge_in_hse06_ev": 2.76}, {"from_charge": "0", "to_charge": "−1", "above_valence_edge_in_hse06_ev": 5.89, "below_conduction_edge_in_hse06_ev": -0.58, "notes_on_hse06": ["Here it lies within the conduction band."]}, {"from_charge": "−1", "to_charge": "0", "above_valence_edge_in_hse06_ev": 2.35, "below_conduction_edge_in_hse06_ev": 2.96}], "u_by_charge_in_hse06_ev": {"0": -0.85}, "states_in_hse06": [{"charge": "+1", "unpaired_electrons": 0, "lowest_of_the_charges_tried_at_fermi_levels": "below 4.48 eV", "formation_energy_in_r2scan_ev": -2.88, "correction_included_in_hse06_ev": 0.36, "bonds_of_the_added_Hf": "O at 1.99, O at 2.02, O at 2.05, O at 2.13, O at 2.18, O at 2.25 Å", "unpaired_electrons_tried_in_either_method": [0], "starts": {"HSE06": 1, "r²SCAN": 8}, "largest_force_ev_per_angstrom": 0.023, "relaxed_positions_of_atoms_that_moved_over_0.15_angstrom": {"Al2": [6.75, 7.48, 10.17], "Al8": [4.78, 8.69, 8.77], "Al10": [6.35, 4.74, 8.7], "Al11": [4.81, 2.91, 6.49], "Al13": [7.01, 4.66, 1.36], "Al28": [9.06, 5.17, 8.9], "Al33": [6.29, 10.28, 1.88], "Al35": [1.82, 8.75, 8.61], "Al36": [7.69, 4.51, 6.37], "O46": [6.68, 8.82, 2.97], "O47": [6.14, 1.59, 1.17], "O53": [7.59, 4.68, 4.6], "O56": [7.97, 3.86, 8.42], "O61": [2.03, 6.91, 9.08], "O62": [5.41, 9.42, 0.65], "O63": [3.62, 5.16, 8.56], "O68": [6.07, 4.09, 10.38], "O77": [3.25, 9.3, 9.59], "O79": [6.48, 5.6, 7.09], "O80": [1.29, 0.04, 8.11], "O84": [3.2, 2.23, 6.98], "O92": [7.51, 5.96, 9.64], "O93": [4.98, 7.12, 10.04], "O94": [4.48, 10.28, 7.73], "O96": [9.13, 5.37, 6.9], "O98": [4.79, 4.14, 5.18], "O104": [5.53, 3.31, 8.0], "O105": [4.04, 2.19, 9.8], "O107": [6.56, 8.74, 8.88], "Hf110": [3.0, 0.92, 8.64]}}, {"charge": "0", "unpaired_electrons": 1, "carriers": "on or beside the defect", "formation_energy_in_r2scan_ev": 1.07, "bonds_of_the_added_Hf": "O at 2.00, O at 2.09, O at 2.10, O at 2.27, O at 2.27, O at 2.32 Å", "atoms_with_most_spin": [{"atom": "Hf110", "spin": 0.48}, {"atom": "Al20", "spin": 0.14, "from_the_added_atom_angstrom": 3.0, "bonds": "O at 1.74, O at 1.79, O at 1.84, O at 1.85 Å"}], "unpaired_electrons_tried_in_either_method": [1], "starts": {"HSE06": 1, "r²SCAN": 13}, "largest_force_ev_per_angstrom": 0.033, "relaxed_positions_of_atoms_that_moved_over_0.15_angstrom": {"Al2": [6.89, 7.41, 10.3], "Al8": [4.9, 8.66, 8.94], "Al10": [5.72, 4.88, 8.57], "Al17": [10.35, 10.16, 8.6], "Al20": [4.55, 10.39, 6.15], "Al27": [5.88, 2.36, 10.04], "Al33": [6.28, 10.26, 1.88], "Al35": [1.82, 8.7, 8.66], "O46": [6.63, 8.84, 3.02], "O47": [6.13, 1.57, 1.14], "O57": [0.42, 8.67, 9.74], "O62": [5.4, 9.36, 0.63], "O69": [1.73, 2.54, 9.16], "O76": [0.2, 1.04, 0.44], "O77": [3.27, 9.21, 9.6], "O80": [1.29, -0.03, 8.19], "O84": [3.22, 2.56, 7.04], "O92": [7.73, 5.85, 10.25], "O93": [5.11, 6.93, 10.07], "O94": [4.86, 10.26, 7.97], "O102": [9.2, 7.66, 3.57], "O105": [4.22, 2.27, 9.49], "O107": [6.7, 8.6, 8.98], "Hf110": [3.07, 0.83, 8.5]}}, {"charge": "−1", "unpaired_electrons": 0, "carriers": "on or beside the defect", "lowest_of_the_charges_tried_at_fermi_levels": "above 4.48 eV", "formation_energy_in_r2scan_ev": 4.33, "correction_included_in_hse06_ev": -0.08, "bonds_of_the_added_Hf": "O at 2.06, O at 2.08, O at 2.11, O at 2.25, O at 2.41, O at 2.48, Al at 2.80 Å", "unpaired_electrons_tried_in_either_method": [0, 2], "starts": {"HSE06": 1, "r²SCAN": 16}, "largest_force_ev_per_angstrom": 0.037, "relaxed_positions_of_atoms_that_moved_over_0.15_angstrom": {"Al2": [6.99, 7.34, 10.3], "Al8": [5.03, 8.62, 9.11], "Al10": [5.73, 4.93, 8.59], "Al20": [4.35, 10.45, 6.11], "Al21": [7.14, 10.28, 8.8], "Al26": [3.1, 3.58, 9.15], "Al27": [5.93, 2.37, 10.01], "Al28": [9.04, 5.04, 9.21], "Al35": [1.85, 8.71, 8.65], "O46": [6.65, 8.84, 3.07], "O47": [6.1, 1.53, 1.1], "O55": [7.19, 1.58, 9.14], "O57": [0.42, 8.65, 9.73], "O62": [5.43, 9.19, 0.7], "O68": [6.05, 4.13, 10.2], "O69": [1.77, 2.48, 9.2], "O73": [4.64, 7.6, 7.63], "O76": [0.14, 0.97, 0.4], "O77": [3.31, 9.15, 9.61], "O80": [1.38, -0.03, 8.26], "O84": [3.21, 2.76, 7.12], "O92": [7.83, 5.79, 10.3], "O93": [5.19, 6.82, 10.07], "O94": [5.28, 10.36, 8.65], "O105": [4.29, 2.31, 9.43], "O107": [6.83, 8.48, 8.99], "Hf110": [3.28, 0.72, 8.54]}}]}